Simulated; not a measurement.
{"subject": "Diffusion of one Pd adatom on Fe(100)", "series": ["Adatoms on Fe(100), in which the adatom changes", "Pd adatoms on metals' bcc (100) faces, in which the substrate's metal changes"], "method": {"RPBE": "Plane-wave PAW in the DFT code, with a cutoff of 420 eV (the middle of a smooth one), 3 × 3 k-points centred on Γ, Gaussian smearing of 0.15 eV extrapolated to zero, and a dipole correction. Spin is collinear, with a free moment. Each site and saddle is converged to 0.03 eV/Å on DFT's own forces, and each saddle's DFT curvature along its path is negative or nearly zero, unless a doubt says otherwise. Forces had an SCF tolerance of 1e-6 eV an atom, which is looser than the default. Each energy had the default, and the program's search for lower electronic states. In a magnetic slab that search keeps the order of the slab's moments.", "r²SCAN+rVV10": "Converged in the same way at its own lattice constant (-0.2%), with a cutoff of 510 eV. Its points began at RPBE's, and it had no search of its own for other sites or paths.", "search": "The learned potential PET-OMat-S v1.0.0 and then PET-OMAD-S v1.0.0, corrected to this case's 157 RPBE points, proposed the structures. From 5 unlike places it found 44 sites and traced 62 paths between sites, and 6 exchanges with one surface atom, of which DFT followed the lowest if it came within about 0.6 eV of the hops. Every energy here is DFT's, but which sites a saddle joins, and the stability of each point in other directions, rest on that corrected potential. An exchange that DFT didn't follow can still end far below the adatom's lowest site.", "left_out": "The energies have no zero-point or thermal part, and no spin–orbit coupling. The cell is neutral, and the surface has no defects but those named."}, "known_errors": ["Against 87 measured barriers on flat faces, mostly of metals, r²SCAN+rVV10's median error is 26% (0.08 eV), more often too high than too low, which misses our mark of 20%. Between cases that share an adatom or a substrate and differ by over 0.1 eV, it has the right order in 169 of 186 pairs, with a mean error of 47% of the mean difference. The measurements have errors too, and those of different laboratories sometimes differ severalfold. On the 67 that all three have, the median errors are 25% in r²SCAN+rVV10, 26% in PBEsol and 19% in RPBE.", "Against 26 measured adsorption energies of metal atoms, nearly all on metals, r²SCAN+rVV10's median error is 26% (0.53 eV; always guessing the measured median gives 15%), and it binds too strongly in 21. That misses our mark of 10%.", "A harder search from other starts, begun on another potential, was made for 24 random cases of this sort. It changed none of 31 barriers by over 0.03 eV, and 2 more had a value in only one of the searches. Rearranged structures are only met by chance, and it met one over 0.1 eV below the usual search's lowest in 1 of those cases. In one its lowest site was 1.6 eV (20%) higher.", "In 15 random cases on flat metals, two more layers with a finer k-mesh and more vacuum changed barriers by a mean of 0.01 eV (2% of their mean size) and at most 0.03 eV, and adsorption energies by a mean of 0.04 eV (1% or less of their mean size) and at most 0.14 eV. In 1 case the larger cell gave no barrier. In one more the two cells' lowest sites were unlike structures, 2.8 eV apart.", "In 11 random cases on flat metals, a wider cell changed barriers by a mean of 0.01 eV (3% of their mean size) and at most 0.07 eV, and adsorption energies by a mean of 0.04 eV (1% of their mean size) and at most 0.11 eV. In one more the two cells' lowest sites were unlike structures, 1.1 eV apart."], "meanings": "An adsorption energy is from the clean slab and the free atom, and is negative where the atom binds. A barrier for hopping is the highest saddle on the lowest route that was found from the adatom's lowest site to a copy of it, less that site's energy. A structure counts as rearranged, and not as a site, if an atom of the slab has left its place, or if the adatom lies over 2 Å below where it would touch the slab from above (by covalent radii).", "doubts": ["Some of these results are doubtful; see the notes after them."], "energies_eV": {"adsorption energy": {"RPBE": -3.692, "r²SCAN+rVV10": -4.804}}, "not_found": ["RPBE has no barrier for hopping in the easiest direction, as its search ended with no route whose site and highest saddle it had both matched to converged ones."], "sites_and_saddles_in_RPBE": {"lowest site": {"place": "a fourfold hollow", "nearest_neighbours_A": "4 Fe at 2.57, 1 Fe at 2.97", "height_over_the_clean_slab's_outermost_atom_A": 1.58, "most_displaced_atom_of_the_slab": "Fe, by 0.05 Å", "adatom's_Bader_charge_e": -0.56, "adatom's_Hirshfeld_moment_muB_along_the_top_layer's": 0.52, "change_in_the_work_function_eV": 0.01, "atoms_around_the_adatom_A": "Pd 0.00 0.00 0.00; Fe -1.45 -1.45 -1.54; Fe 1.46 -1.45 -1.54; Fe -1.45 1.46 -1.54; Fe 1.46 1.46 -1.54; Fe 0.00 0.00 -2.97; Fe 0.00 -2.86 -2.99; Fe -2.87 0.00 -2.99; Fe 0.00 2.87 -2.99; Fe 2.87 0.00 -2.99"}}, "clean_surface": {"work_function_eV": {"RPBE": 3.71, "r²SCAN+rVV10": 3.82}, "top_layer's_d_band_centre_from_the_Fermi_level_eV": {"RPBE": {"Fe": -1.15}}, "largest_Hirshfeld_moment_of_an_atom_muB": {"RPBE": 3.12, "r²SCAN+rVV10": 3.29}}, "free_atom": {"moment_muB": {"RPBE": 0.0, "r²SCAN+rVV10": 0.0}}, "notes_on_the_results": {"doubts": ["The search in RPBE stopped at its limit of paths or time, with rival routes untraced, so a barrier may be too high."]}, "run_times": ["r²SCAN+rVV10 relaxation of a bulk metal in the DFT code (1 atoms): 10 s on 8 vCPUs (AMD EPYC).", "r²SCAN+rVV10 relaxation of a clean slab (96 atoms): 678 s on 16 vCPUs (AMD EPYC).", "RPBE relaxation of a bulk metal in the DFT code (1 atoms): 7 s on 8 vCPUs (AMD EPYC).", "RPBE relaxation of a clean slab, 2 runs (96 atoms): 72 to 321 s each on 16 vCPUs (AMD EPYC).", "search for sites and paths on the learned potential PET-OMat-S v1.0.0 (97 atoms): 166 s on 8 vCPUs (AMD EPYC).", "RPBE single points that steer the search in the DFT code, 7 runs (97 atoms): 13 to 29 s each on one H100.", "search for sites and paths on the learned potential PET-OMat-S v1.0.0, corrected to the DFT points so far, 2 runs (97 atoms): 220 to 231 s each on 8 vCPUs (AMD EPYC, Intel Xeon).", "RPBE points that settle a minimum, and its search for lower states, in the DFT code, 11 runs (97 atoms): 39 to 371 s each on one H100.", "RPBE points that settle a saddle, and its search for lower states, in the DFT code, 4 runs (97 atoms): 60 to 228 s each on one H100.", "search for sites and paths on the learned potential PET-OMAD-S v1.0.0, corrected to the DFT points so far (97 atoms): 11,129 s on 8 vCPUs (Intel Xeon).", "search for sites and paths on the learned potential PET-OMAD-S v1.0.0, corrected to the DFT points so far, 2 runs (97 atoms): 24,457 to 25,179 s each on 16 vCPUs (AMD EPYC, Intel Xeon).", "RPBE single point of a clean slab, with the search for lower states, in the DFT code (96 atoms): 370 s on 16 vCPUs (AMD EPYC).", "RPBE states of a free atom in the DFT code (1 atoms): 18 s on 8 vCPUs (AMD EPYC).", "r²SCAN+rVV10 single point of a clean slab, with the search for lower states, in the DFT code (96 atoms): 722 s on 16 vCPUs (AMD EPYC).", "r²SCAN+rVV10 states of a free atom in the DFT code (1 atoms): 108 s on 8 vCPUs (AMD EPYC).", "r²SCAN+rVV10 points that settle a minimum, and its search for lower states, in the DFT code (97 atoms): 109 s on one H100."]}